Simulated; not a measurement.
{"material": "amorphous Al₀.₇Zn₀.₃O₁.₃₅ on GaN", "family": "amorphous insulators on GaN and silicon carbide", "design": {"channel": "GaN", "host": "Al", "guest": "Zn", "share": 0.3, "nitrogen": 0}, "what": "one periodic stack of amorphous Al₀.₇Zn₀.₃O₁.₃₅ and GaN(0001), with two interfaces", "formula": "Al40Ga120Zn17H18N120O86", "method": "Quenched from the melt with the learned potential PET-MAD, and partly relaxed in r²SCAN with the channel's inner planes held. The barriers use this stack's line-up, HSE06 edges for the channel, and dielectric-dependent PBE0 edges for the vibrating glass. The channel is two mirrored halves, whose backs are capped with hydrogen and face each other across a gap.", "check_against_measurements": {"summary": "Barriers for holes were compared with 18 photoemission values from three groups, mostly of simple oxides on GaN. A change of insulator within one group's values was 0.63 eV off, against 1.03 eV for predicting no change, but among the metal oxides alone it was hardly better than predicting no change. Barriers for electrons failed the same check (1.6 eV off, no better than no change), and oxynitrides, the interface's own dipole and the other properties are unchecked.", "properties": {"barrier for holes": {"bar": "missed, with an error in a change of 0.63 eV, where 0.5 was allowed and predicting no change gives 1.03", "least_change_taken_as_resolved": "0.65 eV"}}, "failed": {"barrier for electrons": "an error in a change of 1.63 eV, against a bar of 0.50 and 1.60 for predicting no change"}}, "known_limit": "Against 12 measured cases on GaN and SiC, ten of this method's conduction edges were within about 0.8 eV, as often high as low. MgO's was about 3 eV too low, and that of an oxide of Al and Ti 1.5 eV too high. So a change in the barrier for electrons between insulators was no better than predicting none.", "caveats": ["By our own rule, a cell is partly crystallised if its cations' strongest Bragg peak is over half a perfect crystal's. Glassy ones have 0.15 to 0.4 of it, and some lie between.", "The hybrid's gaps of these glasses can miss those of real films by about 2 eV either way. Silica's is 9.9 eV against a measured 8.9 (Afanas'ev and Stesmans, 2000), and MgO's barriers on GaN are 2.3 eV for holes and 0.1 for electrons, against a measured 1.2 and 2.8 (Supardan and colleagues, 2019)."], "against_photoemission": "This very pair wasn't compared. In the check's Al₂O₃ on GaN, the insulator's conduction edge over the channel's valence edge is 0.13 eV above the median of 3 series of measurements (whose values span 0.8 eV), and the barrier for holes is within 0.1 eV of the median of 2 series of measurements (whose values span 0.8 eV). This design may miss by another amount.", "quench_ps": 14.1, "partly_crystallised": false, "strongest_bragg_peak_of_the_cations": 0.29, "barriers_ev": {"electrons": 1.363, "holes": 1.534}, "r2scan_gap_at_one_k_point_ev": 2.195, "largest_force_left_ev_angstrom": 0.036, "structure_from_learned_potential": {"lattice_angstrom": [[9.567, 5.524, 0.0], [-9.567, 5.524, 0.0], [0.0, 0.0, 46.194]], "sites_fractional": [["Ga", 0.0066, 0.497, 0.6091], ["Ga", 0.1694, 0.8312, 0.6081], ["Ga", 0.0019, 0.9981, 0.606], ["Ga", 0.1729, 0.3348, 0.6069], ["Ga", 0.3348, 0.6657, 0.6053], ["Ga", 0.3402, 0.1675, 0.6091], ["Ga", 0.5024, 0.5016, 0.6073], ["Ga", 0.6719, 0.8361, 0.6066], ["Ga", 0.5031, 0.9962, 0.6058], ["Ga", 0.6729, 0.3316, 0.608], ["Ga", 0.8321, 0.6591, 0.6082], ["Ga", 0.834, 0.167, 0.6046], ["N", 0.168, 0.6654, 0.5932], ["N", 0.3364, 0.9996, 0.5942], ["N", 0.1728, 0.166, 0.594], ["N", 0.3362, 0.4999, 0.5922], ["N", 0.5043, 0.8321, 0.5926], ["N", 0.5063, 0.3346, 0.5948], ["N", 0.6703, 0.6689, 0.5938], ["N", 0.8353, 0.9997, 0.5923], ["N", 0.6656, 0.1654, 0.5925], ["N", 0.8387, 0.4965, 0.5941], ["N", 0.9998, 0.8282, 0.5946], ["N", 0.0042, 0.3312, 0.5934], ["Ga", 0.1662, 0.6662, 0.5513], ["Ga", 0.3332, 0.0001, 0.5516], ["Ga", 0.168, 0.167, 0.5515], ["Ga", 0.3337, 0.4998, 0.5506], ["Ga", 0.5008, 0.8331, 0.5506], ["Ga", 0.5008, 0.3333, 0.5519], ["Ga", 0.6672, 0.667, 0.5513], ["Ga", 0.8333, 0.9996, 0.5505], ["Ga", 0.6663, 0.167, 0.5506], ["Ga", 0.8343, 0.4994, 0.5517], ["Ga", 0.9998, 0.832, 0.5517], ["Ga", 0.0012, 0.334, 0.5511], ["N", 0.0, 0.5, 0.5373], ["N", 0.1667, 0.8333, 0.5373], ["N", 0.0, 0.0, 0.5373], ["N", 0.1667, 0.3333, 0.5373], ["N", 0.3333, 0.6667, 0.5373], ["N", 0.3333, 0.1667, 0.5373], ["N", 0.5, 0.5, 0.5373], ["N", 0.6667, 0.8333, 0.5373], ["N", 0.5, 0.0, 0.5373], ["N", 0.6667, 0.3333, 0.5373], ["N", 0.8333, 0.6667, 0.5373], ["N", 0.8333, 0.1667, 0.5373], ["Ga", 0.0, 0.5, 0.4949], ["Ga", 0.1667, 0.8333, 0.4949], ["Ga", 0.0, 0.0, 0.4949], ["Ga", 0.1667, 0.3333, 0.4949], ["Ga", 0.3333, 0.6667, 0.4949], ["Ga", 0.3333, 0.1667, 0.4949], ["Ga", 0.5, 0.5, 0.4949], ["Ga", 0.6667, 0.8333, 0.4949], ["Ga", 0.5, 0.0, 0.4949], ["Ga", 0.6667, 0.3333, 0.4949], ["Ga", 0.8333, 0.6667, 0.4949], ["Ga", 0.8333, 0.1667, 0.4949], ["N", 0.1667, 0.6667, 0.4811], ["N", 0.3333, 1.0, 0.4811], ["N", 0.1667, 0.1667, 0.4811], ["N", 0.3333, 0.5, 0.4811], ["N", 0.5, 0.8333, 0.4811], ["N", 0.5, 0.3333, 0.4811], ["N", 0.6667, 0.6667, 0.4811], ["N", 0.8333, 1.0, 0.4811], ["N", 0.6667, 0.1667, 0.4811], ["N", 0.8333, 0.5, 0.4811], ["N", 0.0, 0.8333, 0.4811], ["N", 1.0, 0.3333, 0.4811], ["Ga", 0.1667, 0.6667, 0.4387], ["Ga", 0.3333, 1.0, 0.4387], ["Ga", 0.1667, 0.1667, 0.4387], ["Ga", 0.3333, 0.5, 0.4387], ["Ga", 0.5, 0.8333, 0.4387], ["Ga", 0.5, 0.3333, 0.4387], ["Ga", 0.6667, 0.6667, 0.4387], ["Ga", 0.8333, 1.0, 0.4387], ["Ga", 0.6667, 0.1667, 0.4387], ["Ga", 0.8333, 0.5, 0.4387], ["Ga", 0.0, 0.8333, 0.4387], ["Ga", 1.0, 0.3333, 0.4387], ["N", 0.0, 0.5, 0.4249], ["N", 0.1667, 0.8333, 0.4249], ["N", 0.0, 0.0, 0.4249], ["N", 0.1667, 0.3333, 0.4249], ["N", 0.3333, 0.6667, 0.4249], ["N", 0.3333, 0.1667, 0.4249], ["N", 0.5, 0.5, 0.4249], ["N", 0.6667, 0.8333, 0.4249], ["N", 0.5, 0.0, 0.4249], ["N", 0.6667, 0.3333, 0.4249], ["N", 0.8333, 0.6667, 0.4249], ["N", 0.8333, 0.1667, 0.4249], ["Ga", 0.0, 0.5, 0.3825], ["Ga", 0.1667, 0.8333, 0.3825], ["Ga", 0.0, 0.0, 0.3825], ["Ga", 0.1667, 0.3333, 0.3825], ["Ga", 0.3333, 0.6667, 0.3825], ["Ga", 0.3333, 0.1667, 0.3825], ["Ga", 0.5, 0.5, 0.3825], ["Ga", 0.6667, 0.8333, 0.3825], ["Ga", 0.5, 0.0, 0.3825], ["Ga", 0.6667, 0.3333, 0.3825], ["Ga", 0.8333, 0.6667, 0.3825], ["Ga", 0.8333, 0.1667, 0.3825], ["N", 0.1667, 0.6667, 0.3686], ["N", 0.3333, 1.0, 0.3686], ["N", 0.1667, 0.1667, 0.3686], ["N", 0.3333, 0.5, 0.3686], ["N", 0.5, 0.8333, 0.3686], ["N", 0.5, 0.3333, 0.3686], ["N", 0.6667, 0.6667, 0.3686], ["N", 0.8333, 1.0, 0.3686], ["N", 0.6667, 0.1667, 0.3686], ["N", 0.8333, 0.5, 0.3686], ["N", 0.0, 0.8333, 0.3686], ["N", 1.0, 0.3333, 0.3686], ["H", 0.3333, 1.0, 0.3466], ["H", 0.1667, 0.1667, 0.3466], ["H", 0.3333, 0.5, 0.3466], ["H", 0.5, 0.8333, 0.3466], ["H", 0.6667, 0.6667, 0.3466], ["H", 0.6667, 0.1667, 0.3466], ["H", 0.8333, 0.5, 0.3466], ["H", 0.0, 0.8333, 0.3466], ["H", 1.0, 0.3333, 0.3466], ["Ga", 0.9988, 0.4961, 0.0009], ["Ga", 0.1621, 0.8268, 0.0018], ["Ga", 0.9963, 0.9929, 0.9988], ["Ga", 0.1679, 0.3322, 0.002], ["Ga", 0.3373, 0.6606, 0.9995], ["Ga", 0.3328, 0.163, 0.9994], ["Ga", 0.4958, 0.4929, 0.0008], ["Ga", 0.6665, 0.8344, 0.9992], ["Ga", 0.4952, 0.9944, 0.0011], ["Ga", 0.6696, 0.3292, 0.0003], ["Ga", 0.8302, 0.6582, 0.001], ["Ga", 0.8421, 0.1667, 0.9988], ["N", 0.1699, 0.6632, 0.0129], ["N", 0.3301, 0.9961, 0.0144], ["N", 0.1639, 0.1599, 0.0125], ["N", 0.3342, 0.4976, 0.0157], ["N", 0.4998, 0.8303, 0.014], ["N", 0.5001, 0.3264, 0.0138], ["N", 0.6641, 0.665, 0.0125], ["N", 0.834, 0.9968, 0.0135], ["N", 0.6684, 0.1594, 0.0123], ["N", 0.8333, 0.4953, 0.0153], ["N", 0.997, 0.8295, 0.0144], ["N", 0.0001, 0.3311, 0.0151], ["Ga", 0.1675, 0.6658, 0.056], ["Ga", 0.3331, 0.0, 0.0565], ["Ga", 0.1662, 0.1653, 0.0557], ["Ga", 0.3337, 0.5003, 0.0569], ["Ga", 0.5001, 0.8326, 0.0562], ["Ga", 0.5001, 0.3323, 0.0561], ["Ga", 0.6663, 0.6668, 0.0557], ["Ga", 0.8336, 0.9998, 0.0559], ["Ga", 0.6676, 0.1659, 0.0556], ["Ga", 0.8334, 0.4994, 0.0568], ["Ga", 0.9994, 0.8333, 0.0564], ["Ga", 0.9996, 0.3328, 0.0566], ["N", 0.0, 0.5, 0.0701], ["N", 0.1667, 0.8333, 0.0701], ["N", 0.0, 0.0, 0.0701], ["N", 0.1667, 0.3333, 0.0701], ["N", 0.3333, 0.6667, 0.0701], ["N", 0.3333, 0.1667, 0.0701], ["N", 0.5, 0.5, 0.0701], ["N", 0.6667, 0.8333, 0.0701], ["N", 0.5, 0.0, 0.0701], ["N", 0.6667, 0.3333, 0.0701], ["N", 0.8333, 0.6667, 0.0701], ["N", 0.8333, 0.1667, 0.0701], ["Ga", 0.0, 0.5, 0.1124], ["Ga", 0.1667, 0.8333, 0.1124], ["Ga", 0.0, 0.0, 0.1124], ["Ga", 0.1667, 0.3333, 0.1124], ["Ga", 0.3333, 0.6667, 0.1124], ["Ga", 0.3333, 0.1667, 0.1124], ["Ga", 0.5, 0.5, 0.1124], ["Ga", 0.6667, 0.8333, 0.1124], ["Ga", 0.5, 0.0, 0.1124], ["Ga", 0.6667, 0.3333, 0.1124], ["Ga", 0.8333, 0.6667, 0.1124], ["Ga", 0.8333, 0.1667, 0.1124], ["N", 0.1667, 0.6667, 0.1263], ["N", 0.3333, 1.0, 0.1263], ["N", 0.1667, 0.1667, 0.1263], ["N", 0.3333, 0.5, 0.1263], ["N", 0.5, 0.8333, 0.1263], ["N", 0.5, 0.3333, 0.1263], ["N", 0.6667, 0.6667, 0.1263], ["N", 0.8333, 1.0, 0.1263], ["N", 0.6667, 0.1667, 0.1263], ["N", 0.8333, 0.5, 0.1263], ["N", 0.0, 0.8333, 0.1263], ["N", 1.0, 0.3333, 0.1263], ["Ga", 0.1667, 0.6667, 0.1687], ["Ga", 0.3333, 1.0, 0.1687], ["Ga", 0.1667, 0.1667, 0.1687], ["Ga", 0.3333, 0.5, 0.1687], ["Ga", 0.5, 0.8333, 0.1687], ["Ga", 0.5, 0.3333, 0.1687], ["Ga", 0.6667, 0.6667, 0.1687], ["Ga", 0.8333, 1.0, 0.1687], ["Ga", 0.6667, 0.1667, 0.1687], ["Ga", 0.8333, 0.5, 0.1687], ["Ga", 0.0, 0.8333, 0.1687], ["Ga", 1.0, 0.3333, 0.1687], ["N", 0.0, 0.5, 0.1825], ["N", 0.1667, 0.8333, 0.1825], ["N", 0.0, 0.0, 0.1825], ["N", 0.1667, 0.3333, 0.1825], ["N", 0.3333, 0.6667, 0.1825], ["N", 0.3333, 0.1667, 0.1825], ["N", 0.5, 0.5, 0.1825], ["N", 0.6667, 0.8333, 0.1825], ["N", 0.5, 0.0, 0.1825], ["N", 0.6667, 0.3333, 0.1825], ["N", 0.8333, 0.6667, 0.1825], ["N", 0.8333, 0.1667, 0.1825], ["Ga", 0.0, 0.5, 0.2249], ["Ga", 0.1667, 0.8333, 0.2249], ["Ga", 0.0, 0.0, 0.2249], ["Ga", 0.1667, 0.3333, 0.2249], ["Ga", 0.3333, 0.6667, 0.2249], ["Ga", 0.3333, 0.1667, 0.2249], ["Ga", 0.5, 0.5, 0.2249], ["Ga", 0.6667, 0.8333, 0.2249], ["Ga", 0.5, 0.0, 0.2249], ["Ga", 0.6667, 0.3333, 0.2249], ["Ga", 0.8333, 0.6667, 0.2249], ["Ga", 0.8333, 0.1667, 0.2249], ["N", 0.1667, 0.6667, 0.2387], ["N", 0.3333, 1.0, 0.2387], ["N", 0.1667, 0.1667, 0.2387], ["N", 0.3333, 0.5, 0.2387], ["N", 0.5, 0.8333, 0.2387], ["N", 0.5, 0.3333, 0.2387], ["N", 0.6667, 0.6667, 0.2387], ["N", 0.8333, 1.0, 0.2387], ["N", 0.6667, 0.1667, 0.2387], ["N", 0.8333, 0.5, 0.2387], ["N", 0.0, 0.8333, 0.2387], ["N", 1.0, 0.3333, 0.2387], ["H", 0.3333, 1.0, 0.2608], ["H", 0.1667, 0.1667, 0.2608], ["H", 0.3333, 0.5, 0.2608], ["H", 0.5, 0.8333, 0.2608], ["H", 0.6667, 0.6667, 0.2608], ["H", 0.6667, 0.1667, 0.2608], ["H", 0.8333, 0.5, 0.2608], ["H", 0.0, 0.8333, 0.2608], ["H", 1.0, 0.3333, 0.2608], ["Al", 0.8063, 0.9071, 0.8752], ["O", 0.9789, 0.776, 0.9083], ["O", 0.1825, 0.3659, 0.9636], ["O", 0.8497, 0.3577, 0.8487], ["Zn", 0.5921, 0.5617, 0.7221], ["Al", 0.354, 0.5225, 0.6635], ["O", 0.6864, 0.3375, 0.9611], ["O", 0.6521, 0.1288, 0.8092], ["Al", 0.8817, 0.1552, 0.7172], ["O", 0.4724, 0.2829, 0.912], ["Al", 0.9046, 0.9558, 0.7685], ["O", 0.7766, 0.9672, 0.7889], ["Al", 0.5068, 0.9073, 0.8736], ["O", 0.6188, 0.8385, 0.8646], ["O", 0.0596, 0.8589, 0.7025], ["O", 0.4553, 0.5239, 0.91], ["Zn", 0.2215, 0.9407, 0.7762], ["O", 0.2036, 0.3582, 0.6468], ["O", 0.1477, 0.2832, 0.7578], ["O", 0.8488, 0.6486, 0.9621], ["Al", 0.8497, 0.0337, 0.6614], ["Zn", 0.3901, 0.6792, 0.8309], ["Al", 0.7069, 0.7907, 0.8065], ["Al", 0.4962, 0.8352, 0.9447], ["Zn", 0.1159, 0.0328, 0.719], ["O", 0.1825, 0.8295, 0.6475], ["O", 0.4051, 0.8443, 0.6948], ["O", 0.0202, 0.0097, 0.8761], ["O", 0.3206, 0.1225, 0.9594], ["O", 0.9803, 0.1578, 0.6856], ["O", 0.4623, 0.4581, 0.9622], ["O", 0.4395, 0.9456, 0.9616], ["O", 0.3745, 0.6203, 0.8697], ["O", 0.0552, 0.0266, 0.7915], ["O", 0.6876, 0.3105, 0.6494], ["Al", 0.6571, 0.143, 0.6648], ["O", 0.5314, 0.7721, 0.8002], ["O", 0.8188, 0.0254, 0.9049], ["Al", 0.6797, 0.2296, 0.8412], ["O", 0.3892, 0.6655, 0.96], ["Zn", 0.4496, 0.4972, 0.789], ["O", 0.3115, 0.8156, 0.791], ["O", 0.6839, 0.8604, 0.6502], ["O", 0.6187, 0.6033, 0.8131], ["O", 0.9181, 0.6258, 0.744], ["O", 0.9489, 0.3453, 0.7124], ["Al", 0.549, 0.6596, 0.8819], ["O", 0.3602, 0.6744, 0.6449], ["O", 0.3342, 0.2634, 0.8616], ["Zn", 0.0858, 0.6658, 0.6708], ["Zn", 0.9261, 0.4438, 0.8055], ["Al", 0.3384, 0.4934, 0.9417], ["O", 0.5818, 0.3176, 0.8349], ["O", 0.2514, 0.477, 0.6966], ["O", 0.8069, 0.5226, 0.8022], ["O", 0.9903, 0.3075, 0.8038], ["O", 0.3575, 0.6769, 0.7479], ["Al", 0.1037, 0.9093, 0.8858], ["O", 0.7608, 0.4967, 0.9149], ["O", 0.5593, 0.979, 0.7577], ["Zn", 0.1554, 0.169, 0.6644], ["O", 0.1472, 0.6367, 0.7086], ["Al", 0.3948, 0.2294, 0.8281], ["O", 0.035, 0.4829, 0.7616], ["O", 0.6693, 0.889, 0.9588], ["O", 0.8379, 0.1886, 0.7545], ["Zn", 0.2098, 0.5963, 0.7803], ["O", 0.0237, 0.4937, 0.6482], ["Al", 0.8376, 0.4313, 0.9391], ["Al", 0.3015, 0.9603, 0.9458], ["Al", 0.1342, 0.3443, 0.8261], ["O", 0.1952, 0.2289, 0.9103], ["O", 0.735, 0.7474, 0.8958], ["Al", 0.7133, 0.0762, 0.7794], ["O", 0.5878, 0.5255, 0.8661], ["O", 0.8045, 0.1492, 0.6441], ["O", 0.0687, 0.7846, 0.7946], ["Al", 0.1504, 0.2104, 0.8732], ["Zn", 0.7787, 0.1766, 0.8953], ["O", 0.7828, 0.6099, 0.6464], ["Al", 0.3202, 0.6614, 0.7103], ["Zn", 0.3371, 0.9585, 0.6692], ["O", 0.495, 0.5175, 0.6465], ["O", 0.4536, 0.469, 0.748], ["O", 0.2781, 0.2178, 0.6996], ["O", 0.1927, 0.4767, 0.9204], ["Zn", 0.5915, 0.4255, 0.9406], ["O", 0.3426, 0.1632, 0.6494], ["O", 0.8403, 0.875, 0.8366], ["Zn", 0.0526, 0.3732, 0.6754], ["Al", 0.2019, 0.5281, 0.8848], ["Al", 0.9775, 0.7995, 0.9464], ["O", 0.2483, 0.9946, 0.9109], ["O", 0.9037, 0.172, 0.9602], ["Al", 0.3023, 0.1728, 0.9236], ["Al", 0.4372, 0.2451, 0.6829], ["Al", 0.7404, 0.468, 0.6703], ["O", 0.5833, 0.4102, 0.6905], ["O", 0.2497, 0.0862, 0.7516], ["Al", 0.1796, 0.7904, 0.8252], ["O", 0.6209, 0.098, 0.869], ["O", 0.9852, 0.014, 0.6449], ["Al", 0.4554, 0.3895, 0.8865], ["Al", 0.4524, 0.8114, 0.7718], ["O", 0.469, 0.8609, 0.9096], ["O", 0.8916, 0.3288, 0.918], ["O", 0.1164, 0.8836, 0.8482], ["Al", 0.6912, 0.5159, 0.8335], ["O", 0.9538, 0.9455, 0.9573], ["Zn", 0.5365, 0.0081, 0.7179], ["O", 0.332, 0.0602, 0.814], ["O", 0.4868, 0.6746, 0.6891], ["Al", 0.9013, 0.6715, 0.7799], ["O", 0.1026, 0.1713, 0.8349], ["O", 0.5025, 0.1263, 0.6895], ["O", 0.8465, 0.5991, 0.8582], ["O", 0.9353, 0.0304, 0.7343], ["O", 0.3412, 0.2974, 0.7998], ["O", 0.521, 0.9819, 0.6466], ["O", 0.3681, 0.8514, 0.8465], ["Al", 0.0093, 0.3124, 0.7659], ["Al", 0.9672, 0.5354, 0.8582], ["O", 0.8887, 0.5504, 0.6934], ["Al", 0.9855, 0.5168, 0.7252], ["O", 0.9877, 0.473, 0.9614], ["Al", 0.5018, 0.8165, 0.6654], ["Al", 0.9089, 0.7093, 0.7114], ["O", 0.1355, 0.3672, 0.8644], ["Al", 0.2075, 0.1804, 0.7765], ["Zn", 0.6644, 0.6768, 0.6666], ["Zn", 0.4583, 0.9913, 0.8157], ["Al", 0.8101, 0.64, 0.893], ["Zn", 0.2864, 0.3663, 0.7255], ["Al", 0.8399, 0.0072, 0.9426], ["O", 0.2729, 0.5022, 0.8081], ["O", 0.8199, 0.7746, 0.7769], ["O", 0.143, 0.8327, 0.9609], ["O", 0.7508, 0.703, 0.7048], ["O", 0.0885, 0.603, 0.8279], ["O", 0.7161, 0.0708, 0.6953], ["Al", 0.0399, 0.3595, 0.9421], ["O", 0.0902, 0.5958, 0.8847], ["Al", 0.0273, 0.9843, 0.8315]]}, "structure_after_r2scan": {"lattice_angstrom": [[9.567, 5.524, 0.0], [-9.567, 5.524, 0.0], [0.0, 0.0, 46.194]], "sites_fractional": [["Ga", 0.0038, 0.4997, 0.6092], ["Ga", 0.1667, 0.8337, 0.6083], ["Ga", 0.9989, 0.0011, 0.6066], ["Ga", 0.1704, 0.338, 0.6072], ["Ga", 0.3326, 0.6685, 0.6053], ["Ga", 0.3369, 0.17, 0.6094], ["Ga", 0.4993, 0.5044, 0.6077], ["Ga", 0.669, 0.8391, 0.6071], ["Ga", 0.5004, 0.999, 0.606], ["Ga", 0.6704, 0.3346, 0.6082], ["Ga", 0.8287, 0.6616, 0.6082], ["Ga", 0.831, 0.1695, 0.6049], ["N", 0.1658, 0.6679, 0.5933], ["N", 0.334, 0.0022, 0.5943], ["N", 0.17, 0.1686, 0.5942], ["N", 0.3339, 0.5025, 0.5922], ["N", 0.5024, 0.835, 0.5928], ["N", 0.5037, 0.3374, 0.595], ["N", 0.6672, 0.6715, 0.5938], ["N", 0.8324, 0.002, 0.5925], ["N", 0.6632, 0.1682, 0.5925], ["N", 0.8362, 0.4991, 0.5941], ["N", 0.9971, 0.8312, 0.5948], ["N", 0.0015, 0.3337, 0.5936], ["Ga", 0.1659, 0.6666, 0.5514], ["Ga", 0.333, 0.0005, 0.5517], ["Ga", 0.1677, 0.1674, 0.5517], ["Ga", 0.3335, 0.5001, 0.5508], ["Ga", 0.5007, 0.8335, 0.5507], ["Ga", 0.5005, 0.3337, 0.5521], ["Ga", 0.6668, 0.6675, 0.5515], ["Ga", 0.833, 0.9998, 0.5507], ["Ga", 0.6658, 0.1673, 0.5507], ["Ga", 0.8341, 0.4998, 0.5518], ["Ga", 0.9994, 0.8325, 0.5519], ["Ga", 0.001, 0.3343, 0.5513], ["N", 0.0, 0.5, 0.5373], ["N", 0.1667, 0.8333, 0.5373], ["N", 0.0, 0.0, 0.5373], ["N", 0.1667, 0.3333, 0.5373], ["N", 0.3333, 0.6667, 0.5373], ["N", 0.3333, 0.1667, 0.5373], ["N", 0.5, 0.5, 0.5373], ["N", 0.6667, 0.8333, 0.5373], ["N", 0.5, 0.0, 0.5373], ["N", 0.6667, 0.3333, 0.5373], ["N", 0.8333, 0.6667, 0.5373], ["N", 0.8333, 0.1667, 0.5373], ["Ga", 0.0, 0.5, 0.4949], ["Ga", 0.1667, 0.8333, 0.4949], ["Ga", 0.0, 0.0, 0.4949], ["Ga", 0.1667, 0.3333, 0.4949], ["Ga", 0.3333, 0.6667, 0.4949], ["Ga", 0.3333, 0.1667, 0.4949], ["Ga", 0.5, 0.5, 0.4949], ["Ga", 0.6667, 0.8333, 0.4949], ["Ga", 0.5, 0.0, 0.4949], ["Ga", 0.6667, 0.3333, 0.4949], ["Ga", 0.8333, 0.6667, 0.4949], ["Ga", 0.8333, 0.1667, 0.4949], ["N", 0.1667, 0.6667, 0.4811], ["N", 0.3333, 1.0, 0.4811], ["N", 0.1667, 0.1667, 0.4811], ["N", 0.3333, 0.5, 0.4811], ["N", 0.5, 0.8333, 0.4811], ["N", 0.5, 0.3333, 0.4811], ["N", 0.6667, 0.6667, 0.4811], ["N", 0.8333, 1.0, 0.4811], ["N", 0.6667, 0.1667, 0.4811], ["N", 0.8333, 0.5, 0.4811], ["N", 0.0, 0.8333, 0.4811], ["N", 1.0, 0.3333, 0.4811], ["Ga", 0.1667, 0.6667, 0.4387], ["Ga", 0.3333, 1.0, 0.4387], ["Ga", 0.1667, 0.1667, 0.4387], ["Ga", 0.3333, 0.5, 0.4387], ["Ga", 0.5, 0.8333, 0.4387], ["Ga", 0.5, 0.3333, 0.4387], ["Ga", 0.6667, 0.6667, 0.4387], ["Ga", 0.8333, 1.0, 0.4387], ["Ga", 0.6667, 0.1667, 0.4387], ["Ga", 0.8333, 0.5, 0.4387], ["Ga", 0.0, 0.8333, 0.4387], ["Ga", 1.0, 0.3333, 0.4387], ["N", 0.0, 0.5, 0.4249], ["N", 0.1667, 0.8333, 0.4249], ["N", 0.0, 0.0, 0.4249], ["N", 0.1667, 0.3333, 0.4249], ["N", 0.3333, 0.6667, 0.4249], ["N", 0.3333, 0.1667, 0.4249], ["N", 0.5, 0.5, 0.4249], ["N", 0.6667, 0.8333, 0.4249], ["N", 0.5, 0.0, 0.4249], ["N", 0.6667, 0.3333, 0.4249], ["N", 0.8333, 0.6667, 0.4249], ["N", 0.8333, 0.1667, 0.4249], ["Ga", 0.0, 0.5, 0.3825], ["Ga", 0.1667, 0.8333, 0.3825], ["Ga", 0.0, 0.0, 0.3825], ["Ga", 0.1667, 0.3333, 0.3825], ["Ga", 0.3333, 0.6667, 0.3825], ["Ga", 0.3333, 0.1667, 0.3825], ["Ga", 0.5, 0.5, 0.3825], ["Ga", 0.6667, 0.8333, 0.3825], ["Ga", 0.5, 0.0, 0.3825], ["Ga", 0.6667, 0.3333, 0.3825], ["Ga", 0.8333, 0.6667, 0.3825], ["Ga", 0.8333, 0.1667, 0.3825], ["N", 0.1667, 0.6667, 0.3686], ["N", 0.3333, 1.0, 0.3686], ["N", 0.1667, 0.1667, 0.3686], ["N", 0.3333, 0.5, 0.3686], ["N", 0.5, 0.8333, 0.3686], ["N", 0.5, 0.3333, 0.3686], ["N", 0.6667, 0.6667, 0.3686], ["N", 0.8333, 1.0, 0.3686], ["N", 0.6667, 0.1667, 0.3686], ["N", 0.8333, 0.5, 0.3686], ["N", 0.0, 0.8333, 0.3686], ["N", 1.0, 0.3333, 0.3686], ["H", 0.3333, 1.0, 0.3466], ["H", 0.1667, 0.1667, 0.3466], ["H", 0.3333, 0.5, 0.3466], ["H", 0.5, 0.8333, 0.3466], ["H", 0.6667, 0.6667, 0.3466], ["H", 0.6667, 0.1667, 0.3466], ["H", 0.8333, 0.5, 0.3466], ["H", 0.0, 0.8333, 0.3466], ["H", 1.0, 0.3333, 0.3466], ["Ga", 0.9991, 0.4992, 0.0018], ["Ga", 0.1668, 0.8327, 0.9996], ["Ga", 0.9955, 0.995, 0.9986], ["Ga", 0.1673, 0.3348, 0.0018], ["Ga", 0.3369, 0.6642, 0.9996], ["Ga", 0.3327, 0.1627, 0.9974], ["Ga", 0.4941, 0.4943, 0.0001], ["Ga", 0.6654, 0.8366, 0.9989], ["Ga", 0.4958, 0.999, 0.0026], ["Ga", 0.6684, 0.3327, 0.0003], ["Ga", 0.8334, 0.6602, 0.0001], ["Ga", 0.8416, 0.1702, 0.9993], ["N", 0.1706, 0.668, 0.0128], ["N", 0.3293, 0.9995, 0.0147], ["N", 0.1648, 0.1623, 0.0118], ["N", 0.3343, 0.501, 0.0155], ["N", 0.5005, 0.8324, 0.0143], ["N", 0.4977, 0.3279, 0.0134], ["N", 0.6659, 0.6671, 0.0115], ["N", 0.8332, 0.9987, 0.0133], ["N", 0.6696, 0.1643, 0.0128], ["N", 0.8326, 0.4978, 0.0157], ["N", 0.9997, 0.8323, 0.0135], ["N", 0.0003, 0.3334, 0.0155], ["Ga", 0.1678, 0.6672, 0.0557], ["Ga", 0.3321, 0.0004, 0.0564], ["Ga", 0.1667, 0.1656, 0.0552], ["Ga", 0.3337, 0.5006, 0.0568], ["Ga", 0.5001, 0.8326, 0.0563], ["Ga", 0.4992, 0.332, 0.0557], ["Ga", 0.6665, 0.6669, 0.0552], ["Ga", 0.8334, 0.9999, 0.0558], ["Ga", 0.668, 0.167, 0.0557], ["Ga", 0.8331, 0.4998, 0.0569], ["Ga", 0.0001, 0.8335, 0.0558], ["Ga", 0.9998, 0.3332, 0.0568], ["N", 0.0, 0.5, 0.0701], ["N", 0.1667, 0.8333, 0.0701], ["N", 0.0, 0.0, 0.0701], ["N", 0.1667, 0.3333, 0.0701], ["N", 0.3333, 0.6667, 0.0701], ["N", 0.3333, 0.1667, 0.0701], ["N", 0.5, 0.5, 0.0701], ["N", 0.6667, 0.8333, 0.0701], ["N", 0.5, 0.0, 0.0701], ["N", 0.6667, 0.3333, 0.0701], ["N", 0.8333, 0.6667, 0.0701], ["N", 0.8333, 0.1667, 0.0701], ["Ga", 0.0, 0.5, 0.1124], ["Ga", 0.1667, 0.8333, 0.1124], ["Ga", 0.0, 0.0, 0.1124], ["Ga", 0.1667, 0.3333, 0.1124], ["Ga", 0.3333, 0.6667, 0.1124], ["Ga", 0.3333, 0.1667, 0.1124], ["Ga", 0.5, 0.5, 0.1124], ["Ga", 0.6667, 0.8333, 0.1124], ["Ga", 0.5, 0.0, 0.1124], ["Ga", 0.6667, 0.3333, 0.1124], ["Ga", 0.8333, 0.6667, 0.1124], ["Ga", 0.8333, 0.1667, 0.1124], ["N", 0.1667, 0.6667, 0.1263], ["N", 0.3333, 1.0, 0.1263], ["N", 0.1667, 0.1667, 0.1263], ["N", 0.3333, 0.5, 0.1263], ["N", 0.5, 0.8333, 0.1263], ["N", 0.5, 0.3333, 0.1263], ["N", 0.6667, 0.6667, 0.1263], ["N", 0.8333, 1.0, 0.1263], ["N", 0.6667, 0.1667, 0.1263], ["N", 0.8333, 0.5, 0.1263], ["N", 0.0, 0.8333, 0.1263], ["N", 1.0, 0.3333, 0.1263], ["Ga", 0.1667, 0.6667, 0.1687], ["Ga", 0.3333, 1.0, 0.1687], ["Ga", 0.1667, 0.1667, 0.1687], ["Ga", 0.3333, 0.5, 0.1687], ["Ga", 0.5, 0.8333, 0.1687], ["Ga", 0.5, 0.3333, 0.1687], ["Ga", 0.6667, 0.6667, 0.1687], ["Ga", 0.8333, 1.0, 0.1687], ["Ga", 0.6667, 0.1667, 0.1687], ["Ga", 0.8333, 0.5, 0.1687], ["Ga", 0.0, 0.8333, 0.1687], ["Ga", 1.0, 0.3333, 0.1687], ["N", 0.0, 0.5, 0.1825], ["N", 0.1667, 0.8333, 0.1825], ["N", 0.0, 0.0, 0.1825], ["N", 0.1667, 0.3333, 0.1825], ["N", 0.3333, 0.6667, 0.1825], ["N", 0.3333, 0.1667, 0.1825], ["N", 0.5, 0.5, 0.1825], ["N", 0.6667, 0.8333, 0.1825], ["N", 0.5, 0.0, 0.1825], ["N", 0.6667, 0.3333, 0.1825], ["N", 0.8333, 0.6667, 0.1825], ["N", 0.8333, 0.1667, 0.1825], ["Ga", 0.0, 0.5, 0.2249], ["Ga", 0.1667, 0.8333, 0.2249], ["Ga", 0.0, 0.0, 0.2249], ["Ga", 0.1667, 0.3333, 0.2249], ["Ga", 0.3333, 0.6667, 0.2249], ["Ga", 0.3333, 0.1667, 0.2249], ["Ga", 0.5, 0.5, 0.2249], ["Ga", 0.6667, 0.8333, 0.2249], ["Ga", 0.5, 0.0, 0.2249], ["Ga", 0.6667, 0.3333, 0.2249], ["Ga", 0.8333, 0.6667, 0.2249], ["Ga", 0.8333, 0.1667, 0.2249], ["N", 0.1667, 0.6667, 0.2387], ["N", 0.3333, 1.0, 0.2387], ["N", 0.1667, 0.1667, 0.2387], ["N", 0.3333, 0.5, 0.2387], ["N", 0.5, 0.8333, 0.2387], ["N", 0.5, 0.3333, 0.2387], ["N", 0.6667, 0.6667, 0.2387], ["N", 0.8333, 1.0, 0.2387], ["N", 0.6667, 0.1667, 0.2387], ["N", 0.8333, 0.5, 0.2387], ["N", 0.0, 0.8333, 0.2387], ["N", 1.0, 0.3333, 0.2387], ["H", 0.3333, 1.0, 0.2608], ["H", 0.1667, 0.1667, 0.2608], ["H", 0.3333, 0.5, 0.2608], ["H", 0.5, 0.8333, 0.2608], ["H", 0.6667, 0.6667, 0.2608], ["H", 0.6667, 0.1667, 0.2608], ["H", 0.8333, 0.5, 0.2608], ["H", 0.0, 0.8333, 0.2608], ["H", 1.0, 0.3333, 0.2608], ["Al", 0.7834, 0.9171, 0.8766], ["O", 0.967, 0.7875, 0.9078], ["O", 0.1749, 0.3722, 0.9638], ["O", 0.8313, 0.3682, 0.8499], ["Zn", 0.5791, 0.5714, 0.7221], ["Al", 0.3465, 0.5296, 0.6639], ["O", 0.6821, 0.3499, 0.9614], ["O", 0.6359, 0.1391, 0.8108], ["Al", 0.87, 0.165, 0.7177], ["O", 0.4569, 0.2888, 0.9102], ["Al", 0.8863, 0.966, 0.7689], ["O", 0.7564, 0.9767, 0.7885], ["Al", 0.4781, 0.9227, 0.8767], ["O", 0.5924, 0.8534, 0.8713], ["O", 0.0471, 0.8711, 0.7021], ["O", 0.4385, 0.5295, 0.9099], ["Zn", 0.2074, 0.955, 0.7769], ["O", 0.1981, 0.3657, 0.6469], ["O", 0.1303, 0.2955, 0.7579], ["O", 0.8667, 0.6502, 0.9615], ["Al", 0.8435, 0.0407, 0.662], ["Zn", 0.3678, 0.6918, 0.8328], ["Al", 0.6871, 0.8026, 0.8065], ["Al", 0.4894, 0.8461, 0.9456], ["Zn", 0.1004, 0.0427, 0.7195], ["O", 0.1754, 0.8344, 0.6477], ["O", 0.3974, 0.8513, 0.6949], ["O", 0.0002, 0.0189, 0.8763], ["O", 0.3231, 0.1224, 0.9573], ["O", 0.9717, 0.1677, 0.6861], ["O", 0.4533, 0.4621, 0.9617], ["O", 0.4441, 0.9572, 0.9643], ["O", 0.3544, 0.6381, 0.8722], ["O", 0.034, 0.038, 0.7925], ["O", 0.6813, 0.3156, 0.6496], ["Al", 0.6487, 0.1481, 0.6651], ["O", 0.5132, 0.7894, 0.8028], ["O", 0.8053, 0.0381, 0.9061], ["Al", 0.6608, 0.2409, 0.8426], ["O", 0.3839, 0.6737, 0.9595], ["Zn", 0.431, 0.5074, 0.7892], ["O", 0.2938, 0.8267, 0.7924], ["O", 0.6776, 0.8664, 0.6505], ["O", 0.6013, 0.616, 0.8124], ["O", 0.903, 0.6361, 0.7439], ["O", 0.9406, 0.3561, 0.7135], ["Al", 0.5287, 0.6666, 0.8824], ["O", 0.355, 0.6809, 0.645], ["O", 0.3132, 0.2709, 0.8615], ["Zn", 0.0765, 0.6709, 0.6709], ["Zn", 0.9074, 0.4555, 0.8061], ["Al", 0.3268, 0.4985, 0.9417], ["O", 0.5634, 0.3289, 0.8352], ["O", 0.2417, 0.487, 0.6968], ["O", 0.789, 0.5348, 0.8024], ["O", 0.9734, 0.3211, 0.804], ["O", 0.3461, 0.6902, 0.749], ["Al", 0.0874, 0.9214, 0.8847], ["O", 0.7486, 0.5068, 0.915], ["O", 0.5417, 0.9915, 0.7587], ["Zn", 0.1481, 0.1773, 0.6649], ["O", 0.1379, 0.6473, 0.7093], ["Al", 0.3763, 0.2402, 0.828], ["O", 0.0201, 0.4966, 0.7622], ["O", 0.6635, 0.8919, 0.9581], ["O", 0.8205, 0.1992, 0.7549], ["Zn", 0.1952, 0.6064, 0.7806], ["O", 0.0164, 0.4986, 0.6484], ["Al", 0.837, 0.4567, 0.9406], ["Al", 0.3162, 0.9599, 0.9396], ["Al", 0.1149, 0.357, 0.8271], ["O", 0.1786, 0.2314, 0.9111], ["O", 0.7169, 0.7537, 0.8957], ["Al", 0.6965, 0.0899, 0.7802], ["O", 0.5611, 0.5352, 0.8645], ["O", 0.7957, 0.1524, 0.6441], ["O", 0.0514, 0.7942, 0.7936], ["Al", 0.132, 0.2202, 0.8739], ["Zn", 0.7636, 0.1918, 0.8968], ["O", 0.7747, 0.6136, 0.6462], ["Al", 0.3101, 0.6704, 0.7112], ["Zn", 0.3284, 0.9654, 0.6696], ["O", 0.4874, 0.524, 0.6467], ["O", 0.4407, 0.4807, 0.7482], ["O", 0.2705, 0.2278, 0.6996], ["O", 0.1796, 0.4853, 0.9214], ["Zn", 0.5758, 0.4203, 0.9396], ["O", 0.3363, 0.1687, 0.6496], ["O", 0.8124, 0.889, 0.8377], ["Zn", 0.045, 0.3811, 0.6764], ["Al", 0.1806, 0.5377, 0.8862], ["Al", 0.9859, 0.8089, 0.9457], ["O", 0.2357, 0.0018, 0.9085], ["O", 0.8989, 0.1766, 0.9605], ["Al", 0.2887, 0.1744, 0.9231], ["Al", 0.4287, 0.2523, 0.6833], ["Al", 0.732, 0.4734, 0.6705], ["O", 0.5757, 0.4168, 0.6908], ["O", 0.2298, 0.0987, 0.7524], ["Al", 0.1557, 0.8, 0.8247], ["O", 0.6012, 0.1117, 0.8712], ["O", 0.9797, 0.0238, 0.6451], ["Al", 0.4373, 0.3972, 0.8858], ["Al", 0.4356, 0.8249, 0.7733], ["O", 0.423, 0.8932, 0.9142], ["O", 0.881, 0.3418, 0.9195], ["O", 0.0924, 0.894, 0.8471], ["Al", 0.6713, 0.5278, 0.8334], ["O", 0.948, 0.946, 0.9573], ["Zn", 0.5269, 0.0166, 0.7184], ["O", 0.3165, 0.0722, 0.8139], ["O", 0.4779, 0.6801, 0.6896], ["Al", 0.8833, 0.6819, 0.7796], ["O", 0.079, 0.1831, 0.8358], ["O", 0.4931, 0.1327, 0.6897], ["O", 0.825, 0.6088, 0.8586], ["O", 0.9195, 0.0402, 0.7347], ["O", 0.3198, 0.3083, 0.8003], ["O", 0.5136, 0.9868, 0.6468], ["O", 0.3472, 0.8655, 0.8484], ["Al", 0.9917, 0.3251, 0.766], ["Al", 0.9467, 0.5456, 0.8594], ["O", 0.8809, 0.5609, 0.6933], ["Al", 0.9746, 0.5285, 0.7256], ["O", 0.9824, 0.4777, 0.9627], ["Al", 0.4943, 0.8225, 0.6659], ["Al", 0.8981, 0.7199, 0.7112], ["O", 0.1197, 0.3795, 0.8655], ["Al", 0.1856, 0.1909, 0.7773], ["Zn", 0.6559, 0.6814, 0.6666], ["Zn", 0.4412, 0.002, 0.8174], ["Al", 0.7978, 0.6522, 0.8938], ["Zn", 0.2733, 0.3732, 0.726], ["Al", 0.8356, 0.0131, 0.9427], ["O", 0.2555, 0.516, 0.8096], ["O", 0.8026, 0.7858, 0.7772], ["O", 0.1541, 0.8427, 0.9585], ["O", 0.7393, 0.7115, 0.7048], ["O", 0.067, 0.6147, 0.8293], ["O", 0.7066, 0.0795, 0.6957], ["Al", 0.0283, 0.3643, 0.9427], ["O", 0.067, 0.6029, 0.8865], ["Al", 0.002, 0.9968, 0.8325]]}, "definitions": "The barrier for holes is the channel's valence edge less the insulator's, and that for electrons is the insulator's conduction edge less the channel's. By our own rule, the glass's valence edge passes over one filled level for every 20 anions, which in oxides usually puts it 0.2 to 0.7 eV under the highest, and with nitrogen can put it further. Its conduction edge passes over up to as many empty levels that are spread over fewer than ten atoms.", "run_times": ["r²SCAN and HSE06 on the channel's crystal (4 atoms): 11 s on 16 vCPUs (Intel Xeon).", "melt, quench and vibrations of the glass with PET-MAD, 6 runs (127 atoms): 2,725 to 2,866 s each on 4 vCPUs (AMD EPYC).", "r²SCAN relaxation of the glass in the DFT code, 6 runs (127 atoms): 168 to 658 s each on 16 vCPUs (AMD EPYC, Intel Xeon).", "levels of the glass in the DFT code, once with HSE06 and twice with dielectric-dependent PBE0, 6 runs (127 atoms): 252 to 1,050 s each on 16 vCPUs (AMD EPYC, Intel Xeon).", "melt and quench of the insulator on the channel with PET-MAD, 10 runs (311 atoms): 808 to 1,613 s each on 16 vCPUs (AMD EPYC, Intel Xeon).", "r²SCAN relaxation of the stack in the DFT code, 10 runs (401 atoms): 300 to 1,092 s each on 16 vCPUs (AMD EPYC, Intel Xeon)."]}